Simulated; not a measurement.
{"formula": "Ba3Zn2Al2", "space_group": "Pbcm", "property": "orbital make-up of the electronic states", "method": {"name": "r²SCAN, with Löwdin's projections of the states", "program": "our DFT code", "known_error": "In our tests on 61 crystals, our DFT code and VASP agreed within 0.05 eV on a centre and 1 point on a share nine times in ten, but another choice of orbitals often changes a share by 10 to 60% of itself, and typically moves a centre by 0.1 eV, or by 0.3 for an early metal's d and 0.7 for a metal's p."}, "notes": ["Our DFT code projects the states on free atoms' orbitals, made orthogonal by Löwdin's method, and our own script averages over energy, so counts and shares are approximate.", "A shell's centre is the mean energy of the middle 80% of its filled states, over all its element's atoms, and its marks are the means around their 10% and 90% points. Its count includes its share of the bonds, so a formally empty shell has one too.", "In our tests against measurement (in arXiv:1505.05245 and arXiv:2007.11150), r²SCAN put the d states of Zn and Cd 1.6 to 3.2 eV too high.", "Energies are from the Fermi level, and states are counted down to −17 eV. A shell may have gaps between its marks, so its centre is a mean and needn't be a level. Weight in a distant band can pull a mark far out, and the centre too.", "Densities of states are of both spins, and are converged to about 5%, except beside narrow peaks and in dips. Those at the Fermi level are averaged over about 0.1 eV, so beside a steep edge they take in its tail.", "The rest of the states lies in shells that aren't named, such as most elements' outer s, or in no orbital, as between the atoms. Most metals' empty p shells aren't projected on, so their neighbours' counts and shares take in part of that weight.", "The empty d shell of Ba is projected on for the shares, and not for the counts.", "The d shell of Ba is wide enough to take in part of the neighbours' states, so its weight at the Fermi level can be too high.", "These states are calculated without spin–orbit coupling, which would split Ba 5p."], "caution": "The crystal's structure or ground state is in some doubt; see the notes after the results.", "values": {"filled_shells": {"Ba 5p": {"electrons_per_atom": 6.0, "centre_eV": -14.09, "lower_mark_eV": -14.5, "upper_mark_eV": -13.8}, "Zn 3d": {"electrons_per_atom": 10.0, "centre_eV": -7.33, "lower_mark_eV": -7.5, "upper_mark_eV": -7.2}, "Al 3p": {"electrons_per_atom": 3.4, "centre_eV": -1.37, "lower_mark_eV": -5.2, "upper_mark_eV": -0.2}}, "states_at_the_fermi_level_per_eV_per_atom": 0.67, "mean_states_per_eV_per_atom_in_ranges_from_the_fermi_level": {"−1.5 to 0 eV": 0.67, "−0.3 to 0 eV": 0.73, "0 to 0.3 eV": 0.71, "0 to 1.5 eV": 0.81}, "shares_at_the_fermi_level_percent": {"Ba 5d": 49, "Al 3p": 34, "the rest": 16}, "states_at_the_fermi_level_per_eV_per_atom_of_its_element": {"Ba 5d": 0.76, "Zn 3d": 0.011, "Al 3p": 0.8}}, "structure": {"cell": {"a": 6.625, "b": 8.969, "c": 14.706}, "sites": [["Ba", "4d", 0.1693, 0.2375, 0.25], ["Ba", "8e", 0.3805, 0.6165, 0.6007], ["Zn", "8e", 0.1042, 0.5325, 0.0872], ["Al", "4c", 0.1106, 0.25, 0], ["Al", "4d", 0.3016, 0.594, 0.25]], "relaxed_in": "r²SCAN", "starting_structure": "a calculated one from the Alexandria database"}, "ground_state": {"method": "r²SCAN", "program": "our DFT code", "energy_above_hull_meV_per_atom": 79, "magnetic_order": "ferromagnetic", "kind_of_order_is_decided_in_this_method": false}, "notes_on_the_results": {"notes": ["Within 1.5 eV of the Fermi level the density of states, per eV and atom and averaged over about 0.1 eV, is highest (1.13) at +1.10 eV. Within 1.5 eV of the Fermi level it is lowest (0.45) at −1.25 eV.", "The remaining notes are on the crystal's structure and ground state.", "The magnetic order is undecided, since the lowest states are too close to rank with confidence. DFT often gives a metal weak moments that the real one lacks, so this one's may not be real."]}, "run_times": {"this_property": ["Our DFT code, r²SCAN single point with density of states, 2 runs (28 atoms, 72 k-points, 400-point k-mesh for the density of states, spin-polarised): 8.4 to 11 min each on 16 vCPUs (Intel Xeon).", "Of these, the runs added for the analysis of the shells (methods run: r²SCAN) used 3.0 vCPU-hours.", "Of these, the runs added for the analysis of the Fermi level (methods run: r²SCAN) used 2.2 vCPU-hours.", "A calculation may also rest on runs that weren't added for it."]}}